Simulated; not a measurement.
{"title": "Diffusion of Sb through IrAl, by Ir vacancies", "series": ["Guests in IrAl, on the Ir site", "Sb in intermetallic compounds, on a host atom's site"], "method": "Plane-wave PAW DFT in our DFT code, in a neutral periodic cell of the ideal crystal, of fixed size, at 0 K, with no zero-point energy or spin–orbit coupling. The learned potential PET-OMat-S 1.0 proposed starting structures, and gives none of the values. r²SCAN relaxed them with quicker settings: a 2×2×2 k-mesh, a smearing of 0.2 eV, coarser grids, larger cores for a host's late metals, and plane waves that fade out around 390 eV. r²SCAN's energies are single points at those structures, on a 5×5×5 mesh (interpolated from a coarser one) with that cutoff at 570 eV and a search for lower electronic and magnetic states, and are extrapolated from a smearing of 0.1 eV to none. PBEsol, RPBE and optB86b-vdW gave single points on the coarse mesh, with spin only where r²SCAN has moments and with those structures stretched to each one's own lattice, and take r²SCAN's correction for the mesh.", "search": "The potential found 7 forms and tried 55 paths between them. r²SCAN then made 9 relaxations, screened the saddles that could matter by single points, and made 7 climbing-image elastic bands, from bent starts. No saddle's vibrations were calculated. The search allows one vacancy, within 5.4 Å of the guest, and at most one host atom on a wrong site, so it leaves out clusters of vacancies. This is diffusion through the perfect lattice, while in a real film grain boundaries are often much faster.", "definitions": "The migration barrier is the highest saddle of the lowest path found on which the guest can travel without end, over the defect's lowest form. The pair has to travel as a whole, so the vacancy must also get round the guest, or leave it and come back. A binding energy is positive where the two attract. The activation energies are the highest saddle over the lone guest on its site, with and without the cost of making the vacancy, and hold at low temperature while few guests are paired. But where a vacancy costs less than the binding energy, most guests on these sites are paired in equilibrium, so the one with equilibrium vacancies counts from the pair, and equals the migration barrier. Clusters aren't allowed for. A guest that prefers another sort of site has to pay that difference too. A removed host atom joins its own pure element (face-centred cubic Ir; face-centred cubic Al), so energies for different sites aren't for one equilibrium. A relaxation volume is by how much the defect would swell a free crystal, and directions are on the conventional cell's three axes.", "known_errors": "Against measurements, the main method's activation energies with equilibrium vacancies, taken at a pure element's chemical potential or midway between the two and not at these records' narrower limits, were 51% off on average (2.25 eV, and at worst 101% too high, for Mo in MoSi₂) for 10 cases in TiC, ZrC, NbC, NiAl, MoSi₂, TiSi₂, CoSi₂ and TiN, and 9 were too high. That misses our mark for the values. The other functionals erred alike. The cell's size and the search's limits explain a part. The rest, which wasn't tested, is probably that real samples are off stoichiometry, and diffuse by clusters of defects or along boundaries. So diffusion in a real film may be many decades faster. The barrier wasn't checked apart from the other terms. In tests, a final mesh 1.6 times as dense moved 9 barriers by 0.01 eV on average (0.4% of their size, and 0.03 eV at most), and 21 vacancies' formation energies by 0.03 eV on average (1.4% of their size, and 0.13 eV at most). Cells of twice the size moved 14 barriers by 0.09 eV on average (3.0% of their size, and 0.39 eV at most), and 12 vacancies' formation energies by 0.07 eV on average (2.3% of their size, and 0.29 eV at most). VASP in our DFT code's place moved 7 barriers by 0.01 eV on average (0.3% of their size, and 0.02 eV at most), and 4 vacancies' formation energies by 0.01 eV on average (0.3% of their size, and 0.02 eV at most). The search can miss a lower path or form. Of 53 routes that a test searched again, twice as hard and with other potentials, 4 ended with a saddle or a resting form over 0.1 eV lower, and 2 with one that much higher, by up to 23% of the barrier. Binding energies are less sure in proportion. The denser mesh moved 7 of them by 0.03 eV on average (9% of their size, and 0.06 eV at most), and the larger cells moved 10 by 0.04 eV (10%, and 0.14 eV at most).", "doubts": ["Some of these results are doubtful; see the notes after them."], "host": {"name": "IrAl", "structure": "CsCl type", "space_group": "Pm-3m (221)", "r²SCAN lattice constants, Å": [2.994, 2.994, 2.994], "r²SCAN bulk modulus, GPa": 250, "supercell": "108 sites, at least 12.7 Å from their images", "formation energy, eV per atom": {"r²SCAN": -1.04, "PBEsol": -0.93, "RPBE": -0.92, "optB86b-vdW": -0.93}, "r²SCAN mean Bader charges, e": {"Ir": -2.33, "Al": 2.33}}, "values": {"migration barrier, eV": {"r²SCAN": 4.25, "PBEsol": 4.14, "RPBE": 3.7, "optB86b-vdW": 3.8}, "vacancy's formation energy, eV": {"against pure Ir": {"r²SCAN": 0.61, "PBEsol": 0.62, "RPBE": 0.56, "optB86b-vdW": 0.57}}, "binding energy of the lowest pair, eV": {"r²SCAN": 0.39, "PBEsol": 0.31, "RPBE": 0.26, "optB86b-vdW": 0.27}, "activation energy at a fixed concentration of vacancies, eV": {"r²SCAN": 3.87, "PBEsol": 3.83, "RPBE": 3.44, "optB86b-vdW": 3.53}, "r²SCAN binding energy of a pair 5.19 Å apart, eV": 0.39, "the path's highest hop that moves the guest": {"in which": "an atom of Al moves 2.45 Å and the guest moves 2.29 Å", "its top over the lowest pair, eV": {"r²SCAN": 1.13, "PBEsol": 1.15, "RPBE": 1.13, "optB86b-vdW": 1.18}}, "directions": "That barrier is for travel in all three dimensions.", "agreement": "r²SCAN, PBEsol, RPBE and optB86b-vdW put the migration barrier from 3.70 to 4.25 eV, a spread of 13% of r²SCAN's value."}, "rates": {"about": "Each is log₁₀ of a rate in s⁻¹, as ν exp(−E/kT) with that functional's energy. ν is 3.4 THz, the frequency in a sine-shaped well of the limiting hop's r²SCAN height, length and mass. That leaves out the entropy and the number of equivalent hops, which can add two or more decades, and an error of 0.1 eV is 0.75 decades at 400 °C.", "one pair's passages over the highest saddle": {"100 °C": {"r²SCAN": -44.9, "PBEsol": -43.3, "RPBE": -37.4, "optB86b-vdW": -38.8}, "400 °C": {"r²SCAN": -19.3, "PBEsol": -18.4, "RPBE": -15.2, "optB86b-vdW": -15.9}, "800 °C": {"r²SCAN": -7.4, "PBEsol": -6.9, "RPBE": -4.8, "optB86b-vdW": -5.3}}}, "the lowest form, in r²SCAN": {"form": "The guest is on a site of Ir, 0.28 Å from its centre. Empty site: Ir (4.9 Å from the guest).", "guest's nearest atoms' distances, Å": {"Al": [2.67, 2.67, 2.68, 2.78, 2.78, 2.78, 2.85, 2.87], "Ir": [2.83, 2.83, 2.83, 3.2, 3.21, 3.22]}, "guest's Bader charge, e": -0.52, "guest's Bader volume, Å³": 20.5, "guest's moment, μB": 0.0, "relaxation volume, Å³": 6.1, "atoms around the guest (x y z from it, Å)": "Al 1.77 1.42 1.41; Al -1.42 -1.77 1.41; Al -1.42 1.42 -1.77; Al 1.71 -1.71 1.36; Al -1.36 -1.71 -1.71; Al 1.71 1.36 -1.71; Ir 0.15 2.82 -0.15; Ir -2.82 -0.15 -0.15; Ir 0.15 -0.15 2.83; Al -1.65 1.65 1.64; Al 1.65 -1.65 -1.66; Ir 3.20 -0.16 -0.16; Ir 0.15 -3.20 -0.16; Ir 0.15 -0.16 -3.21"}, "the highest saddle, in r²SCAN": {"on a hop in which": "an atom of Ir moves 3.06 Å", "guest's nearest atoms' distances, Å": {"Ir": [2.66, 2.66, 2.76, 3.44], "Al": [2.68, 2.68, 2.78, 2.88, 2.88, 2.9, 2.93, 3.07]}, "guest's Bader charge, e": -0.27, "guest's Bader volume, Å³": 20.6, "guest's moment, μB": 0.0, "relaxation volume, Å³": 16.2, "atoms around the guest (x y z from it, Å)": "Ir -2.60 -0.53 0.23; Ir 0.53 2.60 0.23; Al 2.07 1.15 -1.27; Al -1.15 -2.07 -1.27; Ir 0.42 -0.42 -2.69; Al -1.96 1.96 -0.19; Al -1.08 -1.94 1.83; Al 1.94 1.08 1.83; Al 1.86 -1.86 -1.20; Al -1.29 1.29 2.29; Al 1.79 -1.79 1.73; Ir 0.42 -0.41 3.39; Ir 0.38 -3.45 0.31; Ir 3.45 -0.38 0.31"}, "path": {"about": "Energies here are r²SCAN's with the quicker settings, over form A, which is the lowest with the final ones. These hops can be repeated without end, and each round advances the guest by 2.12 Å along [0 1 -1] on average.", "forms": {"A": {"energy, eV": 0.0, "form": "The guest is on a site of Ir, 0.28 Å from its centre. Empty site: Ir (4.9 Å from the guest)."}, "B": {"energy, eV": 0.2, "form": "The guest is on a site of Ir, 0.08 Å from its centre. Empty site: Ir (4.2 Å from the guest)."}, "C": {"energy, eV": 0.49, "form": "The guest is on a site of Al, 0.24 Å from its centre. Empty or shared site: Ir (2.4 Å from the guest). An atom of Al (2.8 Å from the guest) stands on a site of Ir."}}, "hops": [{"from": "A", "to": "B", "in which": "an atom of Ir moves 3.06 Å", "top, eV": 4.33}, {"from": "B", "to": "C", "in which": "an atom of Al moves 2.45 Å and the guest moves 2.29 Å", "top, eV": 1.1}, {"from": "C", "to": "C", "in which": "an atom of Al moves 2.59 Å and an atom of Al moves 2.59 Å", "top, eV": 2.48}, {"from": "C", "to": "B", "in which": "an atom of Al moves 2.45 Å and the guest moves 2.29 Å", "top, eV": 1.1}, {"from": "B", "to": "A", "in which": "an atom of Ir moves 3.06 Å", "top, eV": 4.33}]}, "notes_on_the_results": {"doubts": ["In r²SCAN this ideal crystal would gain by forming vacancies at any chemical potentials, so a real one probably differs from it, and nothing is given for an equilibrium.", "In r²SCAN the guest and a vacancy on the Ir sites still attract by 0.39 eV when 5.19 Å apart. If that comes from the cell's size, that site's solution, binding and activation energies are off by up to as much.", "A host atom's hop limits the path, and atoms can take wrong sites well under its top. Cycles with two host atoms on wrong sites weren't tried, so the barrier is an upper bound."]}, "run_times": ["r²SCAN relaxation of the perfect supercell, in our DFT code (108 atoms): 48 s on 16 vCPUs (AMD EPYC).", "r²SCAN single points at the full cutoff, on the fine mesh with a search for lower electronic states, and on the coarse mesh, in our DFT code, 6 runs (107 to 108 atoms): 36 to 62 s each on one H100.", "single points in PBEsol, RPBE, optB86b-vdW, in our DFT code, 4 runs (107 to 108 atoms): 11 to 34 s each on one H100.", "relaxations of a reference crystal or molecule in each functional, in our DFT code, 8 runs (1 to 6 atoms): 6 to 62 s each on 8 vCPUs (AMD EPYC).", "a search for forms and paths with the learned potential PET-OMat-S 1.0, which only proposes structures (107 atoms): 538 s on 8 vCPUs (AMD EPYC).", "a stretch of the search for the lowest path, which is many r²SCAN relaxations and elastic bands, in our DFT code (107 atoms): 127 s on one H100.", "a search for single sites' forms with the learned potential PET-OMat-S 1.0, which only proposes structures, 2 runs (107 to 108 atoms): 42 to 259 s each on 4 vCPUs (AMD EPYC, Intel Xeon).", "r²SCAN relaxations of one site, in our DFT code, 2 runs (107 to 108 atoms): 35 to 36 s each on 8 vCPUs (AMD EPYC, AMD EPYC 9755)."]}